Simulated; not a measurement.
{"formula": "Sc6GaS4", "space_group": "Cmcm", "property": "band gap", "method": {"name": "HSE06, without phonons or spin–orbit coupling", "program": "dft", "known_error": "In our tests HSE06 closed several narrow gaps, of up to 0.3 eV, and an optical one of 0.75 eV. A zero can also be false where the real crystal has a lower symmetry."}, "notes": ["The calculation keeps the crystal's symmetry, so it could miss a gap that needs orbitals or charges to order, or atoms to pair."], "values": {"band_gap_eV": 0.0}, "structure": {"cell": {"a": 3.652, "b": 12.188, "c": 18.631}, "sites": [["Sc", "4a", 0, 0, 0], ["Sc", "4c", 0, 0.1594, 0.25], ["Sc", "8f", 0, 0.274, 0.5864], ["Sc", "8f", 0, 0.4535, 0.1639], ["Ga", "4c", 0, 0.8308, 0.25], ["S", "8f", 0, 0.0887, 0.1237], ["S", "8f", 0, 0.3612, 0.0413]], "relaxed_in": "r²SCAN", "starting_structure": "a calculated one from the Alexandria database"}, "ground_state": {"method": "r²SCAN", "program": "dft", "energy_above_hull_meV_per_atom": 0, "band_gap_eV": 0.0, "magnetic_order": "none"}, "run_times": {"this_property": ["HSE06 single point with band energies (22 atoms, 54 k-points, bands at 12 k-points): 51 s on 32 vCPUs (Intel Xeon)."]}}